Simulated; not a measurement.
{"molecule": "WF5(NEtMe)", "what": "The cross section and rate for the ionisation of (ethylmethylamido)pentafluorotungsten by electrons, with its polarisability, in the gas", "formula": "C3H8F5NW", "ligands": {"NEtMe": "ethylmethylamido"}, "about": "Each species is calculated as one molecule in vacuum, in its lowest form found. Molecules are chosen to fill series, and some have never been made.", "series": ["The ions of WF5X, in the gas"], "method": {"structure": "The lowest form found of the neutral, a singlet, from starts that the learned potential OrbMol-v2 proposed. It was relaxed in ωB97X-D3(BJ), in PySCF.", "cross_section": "The binary-encounter-Bethe (BEB) model of Kim and Rudd (Phys. Rev. A 50, 3954), a formula with no fitted constant, on the binding and kinetic energies of Hartree–Fock orbitals from PySCF 2.15.1. Those are in def2-TZVP. The level with the largest share (99%) of the orbital that ωB97X-D3(BJ)'s ion lacks is moved to ωB97M-V's vertical ionisation energy, as is any that lies above that, and the others keep Hartree–Fock's energies, which are often too deep. The rates depend strongly on those levels, so they're rougher than the peak. It's the total over all the ions that a collision gives, but leaves out excitation followed by autoionisation. Orbitals of like energies are listed together. Atoms beyond Ne have that basis uncontracted, and SBKJC core potentials, after Huo and Kim (Chem. Phys. Lett. 319, 576). Ionisation from those cores is left out.", "on_G₀W₀'s_levels": "The same sum, on ωB97X-D3(BJ)'s orbitals in that basis, with their binding energies from PySCF's G₀W₀ (density-fitted, by analytic continuation), and with no level moved. Each estimates a band of the photoelectron spectrum, without spin–orbit coupling, though beyond about 20 eV a real band often breaks up into satellites. Levels that DFT puts deeper than 40 eV only keep DFT's energies, and are marked so. A level's make-up is Löwdin's, in the free atoms' orbitals.", "dipole_and_polarisability": "ωB97M-V without its VV10 term, in PySCF, with all electrons in x2c-TZVPPall and diffuse functions. The polarisability is the electronic part alone, from the dipole in small static fields."}, "checks_against_measurements": ["On 1 measured peak cross section of a transition metal's compound, BEB on Hartree–Fock's levels is off by 0.30 Å² (2.0%), but that is too few to judge. BEB on G₀W₀'s levels is off by 9.7%.", "The rates, and the cross sections away from the peak, aren't checked.", "On 23 measured first photoelectron bands of transition metals' compounds (mostly closed shells), G₀W₀ is off by a mean of 0.25 eV (2.6%) and at most 0.7 eV, which passes the limit of 5% that was set beforehand. Their deeper levels aren't checked.", "On 16 measured polarisabilities (of hydrides, halides, three metallocenes and OsO4), ωB97M-V is off by a mean of 0.31 Å³ (3.6%), which passes the limit of 6% that was set beforehand, as do its trends. It had no case like this one, so this counts as unchecked."], "vertical_ionisation_energy_eV": {"ωB97M-V": 10.03, "PBE0-D3(BJ)": 9.91, "r²SCAN-D4": 9.71, "B2GP-PLYP-D3(BJ)": 10.14}, "Hartree–Fock_orbitals_[binding_eV,kinetic_eV,electrons]": [[11.5, 48.4, 2, "moved to the ionisation energy"], [14.0, 37.9, 2], [14.6, 37.3, 2], [15.1, 33.1, 2], [15.9, 31.9, 2], [16.3, 39.7, 2], [16.9, 82.6, 4], [17.2, 89.6, 2], [17.3, 48.1, 2], [17.7, 65.9, 2], [17.9, 83.0, 6], [18.0, 57.2, 2], [18.5, 76.6, 4], [19.0, 70.0, 2], [19.9, 58.4, 2], [19.9, 63.8, 4], [20.4, 62.8, 2], [20.8, 75.5, 2], [21.3, 77.4, 2], [23.3, 39.3, 2], [26.0, 38.5, 2], [28.6, 37.7, 2], [34.2, 48.5, 2], [42.5, 107.7, 6], [43.7, 103.3, 4], [60.4, 50.7, 6], [100.9, 37.2, 2], [307.0, 435.9, 6], [425.3, 601.9, 2], [715.8, 1013.4, 10]], "BEB_cross_section_Å²": {"12 eV": 0.202, "15 eV": 0.568, "20 eV": 2.54, "30 eV": 7.88, "50 eV": 13.6, "70 eV": 15.8, "100 eV": 16.6, "200 eV": 14.7, "500 eV": 9.45, "1000 eV": 5.94}, "its_peak": {"eV": 102, "Å²": 16.6}, "BEB_rate_coefficient_for_Maxwellian_electrons_m³_per_s": {"kT = 2 eV": {"value": 1.2e-16, "with_the_methods'_highest_and_lowest_ionisation_energies": [1.1e-16, 1.4e-16]}, "kT = 3 eV": {"value": 1.2e-15, "with_the_methods'_highest_and_lowest_ionisation_energies": [1.2e-15, 1.3e-15]}, "kT = 5 eV": {"value": 1e-14, "with_the_methods'_highest_and_lowest_ionisation_energies": [1e-14, 1.1e-14]}, "kT = 10 eV": {"value": 7.6e-14, "with_the_methods'_highest_and_lowest_ionisation_energies": [7.5e-14, 7.7e-14]}}, "on_G₀W₀'s_levels": {"G₀W₀_levels_[binding_eV,kinetic_eV,electrons,make-up]": [[10.4, 52.9, 2, "50% N 2p"], [12.8, 46.7, 2, "32% C 2p, 28% H 1s"], [13.6, 39.6, 2, "43% C 2p, 33% H 1s"], [14.1, 37.0, 2, "54% C 2p, 28% H 1s"], [14.1, 86.8, 4, "94% F 2p"], [14.4, 91.8, 2, "99% F 2p"], [14.7, 45.2, 2, "49% C 2p, 25% F 2p"], [14.8, 58.7, 2, "46% F 2p, 30% C 2p"], [15.0, 87.3, 4, "96% F 2p"], [15.1, 77.5, 2, "82% F 2p"], [15.4, 60.5, 2, "56% F 2p, 25% C 2p"], [15.6, 76.0, 4, "81% F 2p"], [15.9, 53.3, 2, "42% F 2p, 30% C 2p"], [16.3, 61.7, 4, "57% F 2p, 20% C 2p"], [17.0, 56.8, 2, "51% F 2p, 22% W 5d"], [17.2, 65.5, 2, "67% F 2p"], [17.4, 45.4, 2, "30% F 2p, 26% C 2p"], [17.7, 70.0, 2, "72% F 2p"], [17.9, 47.5, 2, "27% C 2p, 25% F 2p"], [18.1, 78.3, 2, "74% F 2p"], [20.6, 40.0, 2, "29% H 1s, 25% C 2s"], [22.9, 39.5, 2, "37% C 2s, 29% H 1s"], [25.0, 38.8, 2, "53% C 2s, 25% H 1s"], [29.0, 49.0, 2, "44% N 2s, 26% C 2s"], [35.9, 109.2, 6, "95% F 2s"], [36.8, 104.0, 4, "84% F 2s"], [53.7, 50.3, 6, "96% W 5p", "DFT's"], [89.5, 37.5, 2, "97% W 5s", "DFT's"], [280.9, 435.5, 6, "99% C 1s", "DFT's"], [393.8, 601.4, 2, "100% N 1s", "DFT's"], [674.0, 1012.9, 10, "100% F 1s", "DFT's"]], "BEB_cross_section_Å²": {"12 eV": 0.143, "15 eV": 0.753, "20 eV": 4.25, "30 eV": 10.7, "50 eV": 17.1, "70 eV": 19.4, "100 eV": 20.1, "200 eV": 17.5, "500 eV": 11.1, "1000 eV": 6.93}, "its_peak": {"eV": 96, "Å²": 20.1}, "BEB_rate_coefficient_for_Maxwellian_electrons_m³_per_s": {"kT = 2 eV": 1.4e-16, "kT = 3 eV": 1.7e-15, "kT = 5 eV": 1.5e-14, "kT = 10 eV": 1e-13}, "agreement": "Its first level, at 10.38 eV, is 4% above ωB97M-V's vertical ionisation energy. Its peak is 21% above that on Hartree–Fock's levels, and its rate at kT = 3 eV is 41% above theirs."}, "in_ωB97M-V": {"dipole_moment_D": 5.65, "mean_polarisability_Å³": 14.3}, "atoms_in_ωB97X-D3(BJ)_Å": "W 0.000 0.000 0.000; F -0.765 1.185 1.211; F 1.627 0.024 0.897; F -1.645 -0.088 -0.854; F -0.553 -1.402 1.124; F 0.744 -1.252 -1.150; C 2.741 2.609 -0.908; C 1.913 1.560 -1.643; N 0.547 1.454 -1.108; C -0.317 2.594 -1.395; H 2.794 2.375 0.166; H 3.766 2.620 -1.309; H 2.322 3.619 -1.028; H 1.833 1.797 -2.718; H 2.392 0.575 -1.565; H -1.369 2.324 -1.236; H -0.071 3.440 -0.733; H -0.185 2.906 -2.444", "run_times": ["ωB97X-D3(BJ) relaxations of a neutral species, with its vibrations, and its single points in four functionals and with spin–orbit coupling, and its ions at that structure, its Hartree–Fock orbitals and its dipole in small fields, in PySCF (18 atoms): 1,480 s on 16 vCPUs (AMD EPYC).", "ωB97X-D3(BJ) single points of a neutral and its cation, with the neutral's Hartree–Fock orbitals and G0W0 levels, in PySCF (18 atoms): 223 s on 16 vCPUs (Intel Xeon)."]}